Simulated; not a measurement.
{"formula": "Cs3Na2NpS6", "space_group": "C2/m", "property": "relaxed structure and formation energy", "method": {"name": "r²SCAN+rVV10", "program": "dft", "known_error": "On compounds of Pa to Cm in our tests, with or without rVV10, it missed over 50 measured formation enthalpies by 0.07 to 0.08 eV per atom and 147 volumes by 2.2% on average."}, "notes": ["A learned potential took the relaxation's first steps, and DFT finished it. No distortion of lower symmetry was looked for, except any that an order of spins or orbitals brings, so the crystal may be unstable against one.", "The values with spin–orbit coupling rest on a further run, with no atom moved. All the others leave it out. With Pa to Cm we haven't tested the coupling's effect on the formation energy against measurement, and it can differ much between functionals and between programs.", "The hull is built from a list of measured and predicted phases of these elements, in the same method. Most of those were relaxed by a learned potential and then loosely by DFT, which in a few left the potential's cell as it was.", "In our tests the cohesive energies of Th to Cm missed by up to 1 eV per atom.", "A label such as Cs1 counts that element's sites, in the structure's order.", "The formation energy is relative to bcc Cs, bcc Na, α-Np and orthorhombic S₈.", "Our list of phases has no other structure of this formula, so none was compared.", "Neptunium has no stable isotope, so this crystal is radioactive.", "With spin–orbit coupling a gap in r²SCAN+rVV10 is usually too narrow, so it needn't be nearer the real one than the gap without."], "caution": "Some of these results are doubtful; see the notes after them.", "structure": {"cell": {"a": 7.181, "b": 12.377, "c": 8.102, "beta": 106.22}, "sites": [["Cs", "2a", 0, 0, 0], ["Cs", "4g", 0, 0.3168, 0], ["Na", "4h", 0, 0.1642, 0.5], ["Np", "2d", 0, 0.5, 0.5], ["S", "4i", 0.2792, 0, 0.6931], ["S", "8j", 0.2053, 0.3556, 0.6786]], "relaxed_in": "r²SCAN+rVV10", "before_relaxation": {"source": "a calculated one from the Alexandria database", "space_group": "C2/m", "cell": {"a": 7.365, "b": 12.729, "c": 8.144, "beta": 106.73}, "sites": [["Cs", "2a", 0, 0, 0], ["Cs", "4g", 0, 0.3198, 0], ["Na", "4h", 0, 0.1644, 0.5], ["Np", "2d", 0, 0.5, 0.5], ["S", "4i", 0.2844, 0, 0.6921], ["S", "8j", 0.2034, 0.3584, 0.6796]]}}, "values": {"formation_energy_eV_per_atom": -1.279, "energy_above_hull_meV_per_atom": 160, "cohesive_energy_eV_per_atom": 3.61, "band_gap_eV": 0.5, "gap_is_direct": true, "least_direct_gap_eV": 0.5, "density_g_per_cm3": 4.2, "volume_Å3_per_atom": 28.81, "magnetic_order": "none", "formation_energy_with_spin_orbit_eV_per_atom": -1.302, "band_gap_with_spin_orbit_eV": 0.35, "least_direct_gap_with_spin_orbit_eV": 0.35, "dimensions_of_bonding": 3, "is_polar": false, "nearest_neighbours_Å": {"Np–S": 2.5, "Na–S": 2.89, "Cs–S": 3.37}, "neighbours": {"Cs1": "6 S (4 at 3.37 and 2 at 3.60 Å)", "Cs2": "6 S (2 at 3.37, 2 at 3.41 and 2 at 3.57 Å)", "Na": "6 S (2 at 2.89, 2 at 2.95 and 2 at 2.97 Å) [NaS₆ octahedron, angles 73 to 99°]", "Np": "6 S (4 at 2.50 and 2 at 2.52 Å) [NpS₆ octahedron]", "S1": "1 Np at 2.52 Å, 2 Na at 2.97 Å and 3 Cs (2 at 3.41 and 1 at 3.60 Å)", "S2": "1 Np at 2.50 Å, 2 Na at 2.89 and 2.95 Å and 3 Cs (2 at 3.37 and 1 at 3.57 Å)"}, "shortest_distances_of_other_pairs_Å": {"Cs–Cs": 3.92}, "lowest_mixture_of_other_formulas": [{"formula": "Cs2S2", "space_group": "Pbam", "share_of_atoms": 0.5, "formation_energy_eV_per_atom": -1.16, "structure_is_by_analogy": true}, {"formula": "Na2NpS3", "space_group": "C2/m", "share_of_atoms": 0.5, "formation_energy_eV_per_atom": -1.717, "structure_is_by_analogy": true}], "energy_above_that_mixture_meV_per_atom": 160}, "notes_on_the_results": {"notes": ["With a gap as narrow as this crystal's, r²SCAN+rVV10 can put the wrong valley lowest, as it does in Ge.", "Through its 6 S, Na shares edges with 3 Na and 3 Np. Through its 6 S, Np shares edges with 6 Na. That count leaves out Cs.", "The Cs₂S₂ in the mixture lies 13 meV per atom below a measured form, which is in space group Immm (COD 1529661).", "No moments survive from a start with parallel spins. The first, coarse run had moments, which died in the relaxation.", "The band gap is direct, at the zone-boundary point k = (0, 1, 0.5). Here k is in the reciprocal axes of the conventional cell.", "Spin–orbit coupling changes the gap by at most a third, and on average narrows the direct gaps by under a third of the least one, so the bands are taken not to be inverted by it.", "At its size, the gap in r²SCAN+rVV10 is typically 20 to 40% too narrow, by our tests, and can be under half the real one."]}, "run_times": {"relaxation_and_ground_state": ["The learned potential PET-OMat, first guess at the structure, which DFT may not use (12 atoms): 13 s on 4 vCPUs (AMD EPYC).", "r²SCAN+rVV10 single point, 2 runs (12 atoms): 23 s (32 k-points) and 99 s (24 k-points, spin-polarised) on 4 vCPUs.", "r²SCAN+rVV10 single point, 3 runs (12 atoms): from 19 s (108 k-points) to 44 s (24 k-points, spin-polarised) on 16 vCPUs (Intel Xeon), summing to 91 s.", "r²SCAN+rVV10 relaxation, 2 runs (12 atoms, 5×5×5 k-mesh, spin-polarised, 7 steps): 4.0 to 5.1 min each on 16 vCPUs (Intel Xeon).", "r²SCAN+rVV10 single point with band energies, 2 runs (12 atoms, 81 k-points): 21 s (bands at 59 k-points) and 28 s (bands at 136 k-points) on 16 vCPUs (Intel Xeon).", "r²SCAN+rVV10+SOC single point with band energies, 2 runs (12 atoms, 32 k-points): 69 s (bands at 11 k-points) and 4.8 min (with a search for the band edges over many further k-points) on 16 vCPUs (Intel Xeon).", "Together these used 4.8 vCPU-hours."]}}